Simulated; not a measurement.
{"formula": "SrV4O8", "space_group": "C2/m", "property": "magnetic ground state among collinear orders", "method": {"name": "r²SCAN+U (U = 1 eV on V)", "program": "dft", "known_error": "On oxides and halides with a U in our tests, it told rightly whether a magnet has a net moment or is an antiferromagnet in 158 of 184, missed measured ordered moments by 0.3 μB on average, and gave an order to 10 of 11 that really have none. Its competing phases and elements may have used one too. Put on one zero, their energies agreed within 0.13 meV per atom in nine of ten, but about one magnetic run in fifty ended in another state."}, "notes": ["The moments are spins alone, and a site's is that within a sphere whose radius is about 0.4 of its atom's shortest bond.", "A label such as V1 counts that element's sites, in the structure's order.", "In our tests on oxides, the gap in r²SCAN with a U missed measured ones by 0.5 eV on average, and was about as often too wide as too narrow."], "caution": "Some of these results are doubtful; see the notes after them.", "values": {"magnetic_order": "ferromagnetic", "kind_of_order_is_decided_in_this_method": false, "net_moment_μB_per_formula_unit": 6.0, "magnetisation_T": 0.39, "site_moments_μB": {"V1": 1.43, "V2": 0.86, "O2": -0.04}, "list_of_orders": [{"order": "parallel spins", "energy_meV_per_magnetic_atom": 0}, {"order": "spins opposed in none of the V1–V1 pairs at 2.86 Å, none of the V1–V2 pairs at 2.88 Å, none at 2.97 Å and all of the V2–V2 pairs at 5.52 Å", "energy_meV_per_magnetic_atom": 0.1}, {"order": "spins opposed in all of the V1–V1 pairs at 2.86 Å, none of the V1–V2 pairs at 2.88 Å, half at 2.97 Å and none of the V2–V2 pairs at 5.52 Å", "energy_meV_per_magnetic_atom": 6.7}]}, "structure": {"cell": {"a": 10.041, "b": 5.935, "c": 7.797, "beta": 130.36}, "sites": [["Sr", "2a", 0, 0, 0], ["V", "4h", 0, 0.2411, 0.5], ["V", "4i", 0.2768, 0, 0.5356], ["O", "4i", 0.0113, 0, 0.3363], ["O", "4i", 0.5048, 0, 0.6776], ["O", "8j", 0.2409, 0.2434, 0.326]], "relaxed_in": "r²SCAN+U (U = 1 eV on V)", "starting_structure": "a calculated one from the Alexandria database"}, "ground_state": {"method": "r²SCAN+U", "program": "dft", "energy_above_hull_meV_per_atom": 86}, "notes_on_the_results": {"notes": ["By their coarse meshes of k-points, the list's energies can be several meV off.", "The magnetic order is undecided, since the lowest states are too close to rank with confidence. One of them has opposed spins and no net moment, and the values are for another.", "This is the lowest state found from 23 collinear starts. The list's distances and energies, per V, are from rougher runs with fewer k-points, on the structure relaxed from parallel spins. With the full k-points, and relaxed only where that promised a gain, the best other state lies 0.1 meV per V higher. The list leaves out further states, from +6.7 up.", "The electrons with a U may settle in several states, and this is the lowest that a search found in this cell."]}}